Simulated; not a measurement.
{"formula": "NiUCl6", "space_group": "C2/m", "property": "electric field gradients and quadrupole couplings", "method": {"name": "r²SCAN+U+rVV10 (U = 2.4 eV on Ni)", "program": "our DFT code", "known_error": "In our tests on 74 crystals, none a known magnet or with a U, 83 quadrupole couplings lay typically 10% from the measured ones, but small ones can be far off, and in four salts with nearly degenerate d orbitals Fe's Mössbauer splittings were mostly 1.6 to 3 times too large."}, "notes": ["The gradients are for atoms at rest. Vzz is the tensor's principal value of largest size. A coupling is the size of eQVzz/h, for the isotope's tabulated quadrupole moment Q (Stone, IAEA, INDC(NDS)-0833, 2021). A site's number counts its element's sites in the structure's order.", "Spin–orbit coupling is left out, which can move the gradients at and beside U. In our tests it moved some heavy elements' by next to nothing, and Bi's in Bi₂Se₃ by over half.", "The gradient at Ni is less sure than the known error says. In our repeats of gradients over 0.3 × 10²¹ V/m² that passed our other checks, our DFT code's and VASP's sizes differed by over a quarter at 17 of 48 sites of Ni and 12 of 44 of Ir, against 4% of all others.", "The gradients are those of the magnetic state, whose order, uneven filling of the orbitals or slight distortion can give a site a gradient or an asymmetry that the structure's symmetry forbids. Where it makes a site's atoms differ, the largest is given. An NQR line leaves out the hyperfine field of that order, which would split it.", "The remaining notes are on the crystal's structure and ground state.", "A partly filled 5f shell has several states in r²SCAN, and a calculation can end in one that is up to 0.1 eV per atom above the lowest, with another gap and another ranking of the magnetic orders. In our tests against measurement, r²SCAN bound uranium's fluorides and chlorides too strongly, by 0.06 to 0.24 eV per atom, and most at its highest valences.", "The ground state's moments on uranium are the spins alone, without the orbital moments that spin–orbit coupling brings. The real moments on uranium, and their order, may be quite different, or they may vanish.", "r²SCAN puts the filled 5f levels of uranium too high and the empty ones too low, so the real gap may be much wider than r²SCAN's, as it was by 1.5 to 2 eV in our tests of three dioxides.", "With spin–orbit coupling a gap in r²SCAN+U+rVV10 is usually too narrow, so it needn't be nearer the real one than the gap without.", "r²SCAN+U+rVV10 can choose the wrong magnetic order, or give one to a crystal that really has none."], "caution": "Some of these results are doubtful; see the notes after them.", "structure": {"cell": {"a": 6.286, "b": 10.861, "c": 6.209, "beta": 107.66}, "sites": [["Ni", "2a", 0, 0, 0], ["U", "2d", 0, 0.5, 0.5], ["Cl", "4i", 0.2466, 0, 0.7633], ["Cl", "8j", 0.2235, 0.1584, 0.2351]], "relaxed_in": "r²SCAN+U+rVV10 (U = 2.4 eV on Ni)", "starting_structure": "a calculated one from the Alexandria database"}, "values": {"sites": {"Ni": {"Vzz_1e21_V_per_m2": 2.93, "asymmetry": 0.36, "isotope": "61Ni", "quadrupole_coupling_size_MHz": 11.5, "highest_NQR_line_MHz": 5.86}, "U": {"Vzz_1e21_V_per_m2": null}, "Cl1": {"Vzz_1e21_V_per_m2": 11.0, "asymmetry": 0.05, "Vzz_axis": "along its bonds to Ni and U", "isotope": "35Cl", "quadrupole_coupling_size_MHz": 21.8, "highest_NQR_line_MHz": 10.9}, "Cl2": {"Vzz_1e21_V_per_m2": -7.53, "asymmetry": 0.82, "Vzz_axis": "at 90° to its shortest bond (to Ni)", "isotope": "35Cl", "quadrupole_coupling_size_MHz": 14.9, "highest_NQR_line_MHz": 8.24}}}, "ground_state": {"method": "r²SCAN+U+rVV10", "program": "our DFT code", "energy_above_hull_meV_per_atom": 79, "magnetic_order": "ferrimagnetic"}, "notes_on_the_results": {"notes": ["In 10²¹ V/m², Vzz comes out as −19.9 (asymmetry 0.59) at U. That isn't given as a value, since the f shell may be partly filled, and this calculation can't be relied on for which of its orbitals are filled.", "By Löwdin's projections, Cl1's p orbital along the axis of Vzz holds 1.69 electrons, and the two across it 1.86 each on average; Cl2's p orbital along the axis of Vzz holds 1.87 electrons, and the two across it 1.75 each on average. These counts move charge from anions to cations, so they compare only between sites with like neighbours, and to about 0.03 electron. In our tests an imbalance of under 0.2 electron followed the gradient poorly.", "Where the asymmetry is near 1, Vzz's sign and axis say little.", "The remaining notes are on the crystal's structure and ground state.", "Against the structure on which the magnetic orders were first compared, the lowest one's relaxation strains the crystal by up to 1.8%."]}, "run_times": {"this_property": ["Our DFT code, r²SCAN+U+rVV10 single point with electric field gradients, 2 runs (8 atoms, 192 k-points, spin-polarised): 86 to 96 s each on 16 vCPUs (Intel Xeon).", "Our DFT code, r²SCAN+U+rVV10 single point (8 atoms, 192 k-points, spin-polarised): 89 s on 16 vCPUs (Intel Xeon).", "Together these used 72 vCPU-minutes."]}}